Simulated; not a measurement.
{"material": "amorphous Zr₀.₇Nb₀.₃O₁.₃₁N₀.₅₆ on GaN", "family": "amorphous insulators on GaN and silicon carbide", "design": {"channel": "GaN", "host": "Zr", "guest": "Nb", "share": 0.3, "nitrogen": 0.3}, "what": "one cell of amorphous Zr₀.₇Nb₀.₃O₁.₃₁N₀.₅₆", "formula": "Nb11Zr26N21O48", "method": "Quenched from the melt with the learned potential PET-MAD, which also gave the vibrations, and relaxed with its cell in r²SCAN (our DFT code). The gap with vibrations is from one snapshot, so its difference from the gap at rest is noisy. A gap is at Γ. It passes over one filled level for every 20 anions, and up to as many empty ones that are spread over fewer than ten atoms. The optical permittivity is from r²SCAN in VASP.", "check_against_measurements": {"summary": "Barriers for holes were compared with 18 photoemission values from three groups, mostly of simple oxides on GaN. A change of insulator within one group's values was 0.63 eV off, against 1.03 eV for predicting no change, but among the metal oxides alone it was hardly better than predicting no change. Barriers for electrons failed the same check (1.6 eV off, no better than no change), and oxynitrides, the interface's own dipole and the other properties are unchecked.", "properties": {"barrier for holes": {"bar": "missed, with an error in a change of 0.63 eV, where 0.5 was allowed and predicting no change gives 1.03", "least_change_taken_as_resolved": "0.65 eV"}}, "failed": {"barrier for electrons": "an error in a change of 1.63 eV, against a bar of 0.50 and 1.60 for predicting no change"}}, "known_limit": "Against 12 measured cases on GaN and SiC, ten of this method's conduction edges were within about 0.8 eV, as often high as low. MgO's was about 3 eV too low, and that of an oxide of Al and Ti 1.5 eV too high. So a change in the barrier for electrons between insulators was no better than predicting none.", "caveats": ["By our own rule, a cell is partly crystallised if its cations' strongest Bragg peak is over half a perfect crystal's. Glassy ones have 0.15 to 0.4 of it, and some lie between.", "The hybrid's gaps of these glasses can miss those of real films by about 2 eV either way. Silica's is 9.9 eV against a measured 8.9 (Afanas'ev and Stesmans, 2000), and MgO's barriers on GaN are 2.3 eV for holes and 0.1 for electrons, against a measured 1.2 and 2.8 (Supardan and colleagues, 2019)."], "quench_ps": 13.8, "partly_crystallised": false, "density_g_cm3": 5.377, "optical_permittivity_zz": 6.016, "gap_ev": {"r2scan": 2.506, "hse06": 3.28, "dielectric_dependent_pbe0": 3.39, "dielectric_dependent_pbe0_with_vibrations": 3.374}, "cations": {"Nb": {"anions_around": 5.909, "median_bond_angstrom": 2.007}, "Zr": {"anions_around": 6.769, "median_bond_angstrom": 2.183}}, "largest_force_left_ev_angstrom": 0.036, "structure_from_learned_potential": {"lattice_angstrom": [[11.154, 0.0, 0.0], [0.0, 11.154, 0.0], [0.0, 0.0, 11.154]], "sites_fractional": [["O", 0.2264, 0.2044, 0.5688], ["Zr", 0.4295, 0.809, 0.8372], ["O", 0.0251, 0.5793, 0.3708], ["O", 0.4862, 0.0928, 0.6323], ["Nb", 0.4809, 0.8161, 0.2252], ["Nb", 0.9605, 0.2124, 0.7623], ["Nb", 0.6953, 0.565, 0.5223], ["Zr", 0.8783, 0.4807, 0.3013], ["Zr", 0.0929, 0.8639, 0.7726], ["Zr", 0.9367, 0.707, 0.0147], ["O", 0.7739, 0.3556, 0.1866], ["N", 0.4349, 0.9141, 0.0789], ["O", 0.9855, 0.5182, 0.9519], ["O", 0.7322, 0.4368, 0.9428], ["O", 0.5817, 0.7208, 0.8927], ["O", 0.3827, 0.9023, 0.6823], ["O", 0.7404, 0.9253, 0.7116], ["Zr", 0.7677, 0.7394, 0.2362], ["O", 0.5819, 0.1666, 0.1602], ["O", 0.5354, 0.4126, 0.7407], ["O", 0.0249, 0.0824, 0.8702], ["N", 0.5634, 0.6737, 0.1737], ["N", 0.0632, 0.0952, 0.3466], ["Zr", 0.7135, 0.3463, 0.7806], ["O", 0.5441, 0.9554, 0.8487], ["N", 0.9101, 0.8882, 0.9179], ["O", 0.2524, 0.8396, 0.8788], ["O", 0.2375, 0.3028, 0.315], ["N", 0.129, 0.7011, 0.0632], ["N", 0.5756, 0.2064, 0.8624], ["N", 0.8737, 0.9001, 0.4122], ["O", 0.8056, 0.6661, 0.8691], ["Zr", 0.2102, 0.1508, 0.918], ["Zr", 0.4219, 0.3436, 0.8973], ["Zr", 0.6188, 0.2938, 0.2787], ["O", 0.4474, 0.8258, 0.3967], ["O", 0.1827, 0.7526, 0.6599], ["N", 0.9163, 0.0372, 0.1431], ["O", 0.112, 0.2833, 0.8288], ["Zr", 0.5225, 0.0721, 0.0215], ["O", 0.5117, 0.4845, 0.007], ["Zr", 0.9211, 0.5601, 0.7602], ["O", 0.1342, 0.8916, 0.2456], ["O", 0.1532, 0.4234, 0.5086], ["N", 0.7314, 0.1655, 0.3729], ["O", 0.9381, 0.6757, 0.6084], ["O", 0.6907, 0.7265, 0.5665], ["Zr", 0.7951, 0.0175, 0.2948], ["Nb", 0.2563, 0.8254, 0.0589], ["O", 0.9472, 0.3369, 0.391], ["Zr", 0.1101, 0.6059, 0.5485], ["Zr", 0.72, 0.8442, 0.8824], ["Nb", 0.3085, 0.0609, 0.6427], ["N", 0.3344, 0.2383, 0.7748], ["O", 0.0143, 0.424, 0.1679], ["Zr", 0.18, 0.575, 0.9041], ["Zr", 0.3325, 0.8, 0.5361], ["O", 0.0047, 0.9163, 0.6204], ["Zr", 0.4966, 0.2672, 0.6003], ["N", 0.0975, 0.517, 0.7207], ["N", 0.7654, 0.4863, 0.6523], ["Zr", 0.0982, 0.2512, 0.4461], ["Zr", 0.2073, 0.3631, 0.6881], ["O", 0.3619, 0.392, 0.5782], ["N", 0.8172, 0.5734, 0.1272], ["N", 0.3204, 0.4939, 0.7927], ["Zr", 0.838, 0.8348, 0.5786], ["Nb", 0.643, 0.0919, 0.7572], ["O", 0.9467, 0.7517, 0.2022], ["O", 0.6627, 0.896, 0.2555], ["Nb", 0.423, 0.5397, 0.6652], ["O", 0.8993, 0.248, 0.0034], ["O", 0.2044, 0.028, 0.7714], ["Zr", 0.6591, 0.5995, 0.0129], ["Nb", 0.0831, 0.0522, 0.1807], ["O", 0.8986, 0.3716, 0.7864], ["Nb", 0.1735, 0.3595, 0.1563], ["Zr", 0.35, 0.4306, 0.3922], ["Zr", 0.1248, 0.6902, 0.258], ["N", 0.2443, 0.9716, 0.5135], ["N", 0.2618, 0.4334, 0.0277], ["N", 0.8047, 0.1499, 0.8093], ["O", 0.2483, 0.5275, 0.2612], ["Nb", 0.8791, 0.0485, 0.9693], ["O", 0.1869, 0.9891, 0.0383], ["N", 0.3239, 0.7381, 0.2038], ["Zr", 0.8081, 0.2665, 0.4987], ["N", 0.1372, 0.206, 0.0975], ["N", 0.6767, 0.2299, 0.6322], ["O", 0.4887, 0.2823, 0.4213], ["O", 0.5353, 0.5191, 0.5163], ["Nb", 0.8728, 0.4036, 0.0424], ["O", 0.4708, 0.4373, 0.2546], ["O", 0.7851, 0.6238, 0.3763], ["O", 0.7266, 0.4107, 0.4094], ["O", 0.3123, 0.6009, 0.5229], ["Zr", 0.3931, 0.5648, 0.1305], ["O", 0.3767, 0.1829, 0.002], ["O", 0.7509, 0.7775, 0.0558], ["Zr", 0.0784, 0.9306, 0.4372], ["O", 0.348, 0.6735, 0.9715], ["O", 0.451, 0.7023, 0.6849], ["O", 0.0419, 0.7049, 0.8481], ["O", 0.1607, 0.7581, 0.4311], ["O", 0.7088, 0.0108, 0.9829], ["N", 0.9722, 0.2083, 0.5941]]}, "structure_after_r2scan": {"lattice_angstrom": [[11.31, 0.111, 0.012], [0.111, 11.227, -0.103], [0.012, -0.103, 10.839]], "sites_fractional": [["O", 0.2165, 0.1947, 0.5744], ["Zr", 0.4306, 0.8168, 0.8574], ["O", 0.0271, 0.5771, 0.3635], ["O", 0.4904, 0.0881, 0.6319], ["Nb", 0.4769, 0.809, 0.2271], ["Nb", 0.9627, 0.221, 0.7732], ["Nb", 0.6976, 0.5619, 0.5241], ["Zr", 0.8776, 0.4867, 0.2892], ["Zr", 0.0687, 0.8949, 0.7947], ["Zr", 0.9345, 0.7081, 0.0153], ["O", 0.7805, 0.3571, 0.1739], ["N", 0.4267, 0.9035, 0.0602], ["O", 0.9739, 0.5329, 0.9458], ["O", 0.7246, 0.439, 0.9479], ["O", 0.5837, 0.7273, 0.8961], ["O", 0.3832, 0.9024, 0.6958], ["O", 0.7453, 0.9294, 0.7083], ["Zr", 0.7723, 0.7577, 0.2484], ["O", 0.6073, 0.1457, 0.1695], ["O", 0.5352, 0.4069, 0.7412], ["O", 0.0211, 0.0761, 0.8614], ["N", 0.5571, 0.6698, 0.1739], ["N", 0.0719, 0.0919, 0.3566], ["Zr", 0.711, 0.3403, 0.7869], ["O", 0.5517, 0.9575, 0.8492], ["N", 0.9132, 0.8949, 0.918], ["O", 0.2321, 0.8259, 0.8758], ["O", 0.2428, 0.3027, 0.3168], ["N", 0.1267, 0.7034, 0.0539], ["N", 0.5795, 0.2025, 0.8686], ["N", 0.8288, 0.8942, 0.394], ["O", 0.8002, 0.67, 0.8634], ["Zr", 0.216, 0.1552, 0.9358], ["Zr", 0.4259, 0.3401, 0.9008], ["Zr", 0.6298, 0.2996, 0.2721], ["O", 0.4489, 0.8085, 0.4053], ["O", 0.1952, 0.7236, 0.6731], ["N", 0.9056, 0.046, 0.1511], ["O", 0.1161, 0.2805, 0.8373], ["Zr", 0.5265, 0.0629, 0.0227], ["O", 0.511, 0.4877, 0.9974], ["Zr", 0.9185, 0.5617, 0.7546], ["O", 0.1353, 0.8905, 0.2422], ["O", 0.1568, 0.4216, 0.5089], ["N", 0.7333, 0.1816, 0.3771], ["O", 0.9382, 0.6677, 0.5948], ["O", 0.6965, 0.7144, 0.5952], ["Zr", 0.7579, 0.0339, 0.2788], ["Nb", 0.2469, 0.8281, 0.0658], ["O", 0.9477, 0.3395, 0.3852], ["Zr", 0.1101, 0.6011, 0.5449], ["Zr", 0.7221, 0.8427, 0.8795], ["Nb", 0.3147, 0.0639, 0.6583], ["N", 0.3402, 0.2297, 0.7714], ["O", 0.0144, 0.4287, 0.1524], ["Zr", 0.1881, 0.6355, 0.8496], ["Zr", 0.3354, 0.7906, 0.5476], ["O", 0.0022, 0.9083, 0.6168], ["Zr", 0.4995, 0.2617, 0.5928], ["N", 0.0916, 0.5147, 0.7184], ["N", 0.7777, 0.4616, 0.6381], ["Zr", 0.0994, 0.2565, 0.4437], ["Zr", 0.208, 0.3589, 0.6922], ["O", 0.3628, 0.383, 0.5766], ["N", 0.8184, 0.5777, 0.1251], ["N", 0.3168, 0.4884, 0.7913], ["Zr", 0.8344, 0.8296, 0.567], ["Nb", 0.6464, 0.0907, 0.752], ["O", 0.9497, 0.7534, 0.2063], ["O", 0.6347, 0.9, 0.2455], ["Nb", 0.4218, 0.5344, 0.6664], ["O", 0.9136, 0.2433, 0.9984], ["O", 0.2117, 0.0299, 0.7888], ["Zr", 0.6593, 0.6025, 0.0166], ["Nb", 0.0737, 0.0547, 0.186], ["O", 0.8926, 0.378, 0.8155], ["Nb", 0.1776, 0.363, 0.1575], ["Zr", 0.3556, 0.4298, 0.3897], ["Zr", 0.1235, 0.6872, 0.254], ["N", 0.2515, 0.9651, 0.5214], ["N", 0.2843, 0.3989, 0.0334], ["N", 0.8057, 0.1557, 0.8089], ["O", 0.2454, 0.524, 0.252], ["Nb", 0.8734, 0.058, 0.9719], ["O", 0.179, 0.9917, 0.0388], ["N", 0.3184, 0.7374, 0.2041], ["Zr", 0.8128, 0.2887, 0.5045], ["N", 0.1333, 0.2032, 0.1119], ["N", 0.6759, 0.2255, 0.6305], ["O", 0.4932, 0.2826, 0.4116], ["O", 0.542, 0.5134, 0.5204], ["Nb", 0.882, 0.4058, 0.0235], ["O", 0.4741, 0.4421, 0.2507], ["O", 0.7842, 0.6313, 0.3802], ["O", 0.7271, 0.4201, 0.3958], ["O", 0.321, 0.5915, 0.5164], ["Zr", 0.3906, 0.5611, 0.1223], ["O", 0.3847, 0.172, 0.0074], ["O", 0.7537, 0.7841, 0.0608], ["Zr", 0.0985, 0.9301, 0.4446], ["O", 0.3492, 0.6753, 0.9656], ["O", 0.4436, 0.6955, 0.6982], ["O", 0.023, 0.7197, 0.831], ["O", 0.1655, 0.7534, 0.4345], ["O", 0.7129, 0.0112, 0.9835], ["N", 0.973, 0.2309, 0.6024]]}, "run_times": ["r²SCAN and HSE06 on the channel's crystal in our DFT code (4 atoms): 11 s on 16 vCPUs (Intel Xeon).", "melt, quench and vibrations of the glass with PET-MAD, 6 runs (106 atoms): 2,060 to 2,138 s each on 4 vCPUs (AMD EPYC).", "r²SCAN relaxation of the glass in our DFT code, 6 runs (106 atoms): 208 to 1,317 s each on 16 vCPUs (AMD EPYC, Intel Xeon).", "levels of the glass in our DFT code, once with HSE06 and twice with dielectric-dependent PBE0, 6 runs (106 atoms): 224 to 548 s each on 16 vCPUs (AMD EPYC, Intel Xeon).", "melt and quench of the insulator on the channel with PET-MAD, 10 runs (282 atoms): 804 to 4,902 s each on 16 vCPUs (AMD EPYC, Intel Xeon).", "r²SCAN relaxation of the stack in our DFT code, 10 runs (372 atoms): 302 to 937 s each on 16 vCPUs (AMD EPYC, Intel Xeon)."]}